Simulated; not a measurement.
{"formula": "LaY7Sc2", "space_group": "Immm", "property": "magnetic moments under pressure", "method": {"name": "r²SCAN, from cells of slightly less and more volume with the shape and atoms relaxed, at 0 K", "program": "dft", "known_error": "In our tests of r²SCAN on three strongly magnetic metals, the net moment's fall with pressure was within 12% of the measured one in two of them, but three times too small in YFe₂, and in 29 crystals whose d ln m/d ln V was 1 or more, another meta-GGA found no magnetic order in half, and typically differed by a factor of two in the rest."}, "notes": ["The remaining notes are on the crystal's structure and ground state.", "r²SCAN can give a metal moments that are too large, or that the real one lacks, and can choose the wrong order."], "caution": "The crystal's structure or ground state is in some doubt; see the notes after the results.", "structure": {"cell": {"a": 5.435, "b": 7.101, "c": 16.707}, "sites": [["La", "2a", 0, 0, 0], ["Y", "2d", 0.5, 0, 0.5], ["Y", "4i", 0, 0, 0.2027], ["Y", "8l", 0, 0.2473, 0.386], ["Sc", "4j", 0.5, 0, 0.3003]], "relaxed_in": "r²SCAN", "starting_structure": "a calculated one from the Alexandria database"}, "values": {"log_moment_slope_with_log_volume": 2.17, "hydrostatic_bulk_modulus_GPa": 37.5}, "ground_state": {"method": "r²SCAN", "program": "dft", "energy_above_hull_meV_per_atom": 65, "magnetic_order": "antiferromagnetic"}, "notes_on_the_results": {"notes": ["With 2% less and more volume (steps of 0.02 in ln V), and the shape and atoms relaxed, in the same magnetic order, the pressure changes by +0.77 and −0.73 GPa, which is a bulk modulus of 37.5 GPa. Each 1% of volume changes a by 0.31%, b by 0.34% and c by 0.35%.", "The integral of the spin density's size, which is 0.43 μB per atom, changes by −4.48% when squeezed and by +4.19% when stretched, so d ln m/d ln V is 2.17.", "The remaining notes are on the crystal's structure and ground state.", "In its magnetic order, a distortion strains the crystal by up to 0.2%, which is averaged out in the structure that is given."]}, "run_times": {"this_property": ["r²SCAN relaxation in a fixed cell, 7 runs (20 atoms, 144 k-points, spin-polarised): from 50 s (1 step) to 5.0 min (3 steps) on 16 vCPUs, summing to 22 min."]}}